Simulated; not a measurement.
{"material": "amorphous Ti₀.₈Pr₀.₂O₁.₉ on GaN", "family": "amorphous insulators on GaN and silicon carbide", "design": {"channel": "GaN", "host": "Ti", "guest": "Pr", "share": 0.2, "nitrogen": 0}, "what": "one periodic stack of amorphous Ti₀.₈Pr₀.₂O₁.₉ and GaN(0001), with two interfaces", "formula": "Ga120Pr8Ti32H18N120O85", "method": "Quenched from the melt with the learned potential PET-MAD, and partly relaxed in r²SCAN (our DFT code) with the channel's inner planes held. The barriers use this stack's line-up, HSE06 edges for the channel, and dielectric-dependent PBE0 edges for the vibrating glass. The channel is two mirrored halves, whose backs are capped with hydrogen and face each other across a gap.", "check_against_measurements": {"summary": "Barriers for holes were compared with 18 photoemission values from three groups, mostly of simple oxides on GaN. A change of insulator within one group's values was 0.63 eV off, against 1.03 eV for predicting no change, but among the metal oxides alone it was hardly better than predicting no change. Barriers for electrons failed the same check (1.6 eV off, no better than no change), and oxynitrides, the interface's own dipole and the other properties are unchecked.", "properties": {"barrier for holes": {"bar": "missed, with an error in a change of 0.63 eV, where 0.5 was allowed and predicting no change gives 1.03", "least_change_taken_as_resolved": "0.65 eV"}}, "failed": {"barrier for electrons": "an error in a change of 1.63 eV, against a bar of 0.50 and 1.60 for predicting no change"}}, "known_limit": "Against 12 measured cases on GaN and SiC, ten of this method's conduction edges were within about 0.8 eV, as often high as low. MgO's was about 3 eV too low, and that of an oxide of Al and Ti 1.5 eV too high. So a change in the barrier for electrons between insulators was no better than predicting none. Where our DFT code holds a lanthanide's 4f shell in the core, it uses pslibrary's PAW files with an added f projector. That projector was set by agreement with VASP, so a repeat in VASP isn't wholly independent.", "caveats": ["The learned potential treated Pr as La. DFT has Pr with its 4f shell in the core, so the edges leave out any 4f levels.", "By our own rule, a cell is partly crystallised if its cations' strongest Bragg peak is over half a perfect crystal's. Glassy ones have 0.15 to 0.4 of it, and some lie between.", "The hybrid's gaps of these glasses can miss those of real films by about 2 eV either way. Silica's is 9.9 eV against a measured 8.9 (Afanas'ev and Stesmans, 2000), and MgO's barriers on GaN are 2.3 eV for holes and 0.1 for electrons, against a measured 1.2 and 2.8 (Supardan and colleagues, 2019)."], "against_photoemission": "This very pair wasn't compared. In the check's TiO₂ on GaN, the insulator's conduction edge over the channel's valence edge is 0.53 eV above one group's measured value, and the barrier for holes is 0.34 eV above one group's measured value. This design may miss by another amount.", "quench_ps": 14.1, "partly_crystallised": false, "strongest_bragg_peak_of_the_cations": 0.211, "barriers_ev": {"electrons": 0.79, "holes": 0.747}, "r2scan_gap_at_one_k_point_ev": 2.232, "largest_force_left_ev_angstrom": 0.258, "structure_from_learned_potential": {"lattice_angstrom": [[9.567, 5.524, 0.0], [-9.567, 5.524, 0.0], [0.0, 0.0, 46.64]], "sites_fractional": [["Ga", 0.9971, 0.4996, 0.6004], ["Ga", 0.1673, 0.835, 0.6013], ["Ga", 0.0003, 0.0029, 0.6003], ["Ga", 0.1696, 0.3361, 0.5984], ["Ga", 0.3313, 0.6673, 0.6016], ["Ga", 0.3362, 0.1687, 0.5995], ["Ga", 0.5041, 0.5042, 0.5994], ["Ga", 0.6642, 0.8402, 0.6041], ["Ga", 0.4937, 0.9996, 0.6024], ["Ga", 0.6665, 0.3371, 0.6006], ["Ga", 0.8305, 0.6687, 0.6013], ["Ga", 0.8355, 0.1698, 0.6019], ["N", 0.1648, 0.6658, 0.588], ["N", 0.3319, 1.0, 0.5866], ["N", 0.1682, 0.1679, 0.5871], ["N", 0.3354, 0.5028, 0.5871], ["N", 0.4974, 0.8349, 0.5886], ["N", 0.5022, 0.3377, 0.5864], ["N", 0.6669, 0.6758, 0.588], ["N", 0.8317, 0.0021, 0.5881], ["N", 0.6661, 0.1669, 0.5892], ["N", 0.832, 0.5039, 0.587], ["N", 0.9992, 0.8348, 0.5886], ["N", 0.001, 0.3336, 0.587], ["Ga", 0.1666, 0.6665, 0.546], ["Ga", 0.3334, 0.9995, 0.5454], ["Ga", 0.167, 0.1664, 0.5453], ["Ga", 0.334, 0.5009, 0.5453], ["Ga", 0.5002, 0.8336, 0.5465], ["Ga", 0.5006, 0.334, 0.5451], ["Ga", 0.6671, 0.6688, 0.5461], ["Ga", 0.8324, 0.9998, 0.5462], ["Ga", 0.6664, 0.1663, 0.5465], ["Ga", 0.833, 0.5007, 0.5456], ["Ga", 0.0, 0.8332, 0.5461], ["Ga", 0.9995, 0.333, 0.5454], ["N", 0.0, 0.5, 0.5322], ["N", 0.1667, 0.8333, 0.5322], ["N", 0.0, 0.0, 0.5322], ["N", 0.1667, 0.3333, 0.5322], ["N", 0.3333, 0.6667, 0.5322], ["N", 0.3333, 0.1667, 0.5322], ["N", 0.5, 0.5, 0.5322], ["N", 0.6667, 0.8333, 0.5322], ["N", 0.5, 0.0, 0.5322], ["N", 0.6667, 0.3333, 0.5322], ["N", 0.8333, 0.6667, 0.5322], ["N", 0.8333, 0.1667, 0.5322], ["Ga", 0.0, 0.5, 0.4902], ["Ga", 0.1667, 0.8333, 0.4902], ["Ga", 0.0, 0.0, 0.4902], ["Ga", 0.1667, 0.3333, 0.4902], ["Ga", 0.3333, 0.6667, 0.4902], ["Ga", 0.3333, 0.1667, 0.4902], ["Ga", 0.5, 0.5, 0.4902], ["Ga", 0.6667, 0.8333, 0.4902], ["Ga", 0.5, 0.0, 0.4902], ["Ga", 0.6667, 0.3333, 0.4902], ["Ga", 0.8333, 0.6667, 0.4902], ["Ga", 0.8333, 0.1667, 0.4902], ["N", 0.1667, 0.6667, 0.4765], ["N", 0.3333, 1.0, 0.4765], ["N", 0.1667, 0.1667, 0.4765], ["N", 0.3333, 0.5, 0.4765], ["N", 0.5, 0.8333, 0.4765], ["N", 0.5, 0.3333, 0.4765], ["N", 0.6667, 0.6667, 0.4765], ["N", 0.8333, 1.0, 0.4765], ["N", 0.6667, 0.1667, 0.4765], ["N", 0.8333, 0.5, 0.4765], ["N", 0.0, 0.8333, 0.4765], ["N", 1.0, 0.3333, 0.4765], ["Ga", 0.1667, 0.6667, 0.4345], ["Ga", 0.3333, 1.0, 0.4345], ["Ga", 0.1667, 0.1667, 0.4345], ["Ga", 0.3333, 0.5, 0.4345], ["Ga", 0.5, 0.8333, 0.4345], ["Ga", 0.5, 0.3333, 0.4345], ["Ga", 0.6667, 0.6667, 0.4345], ["Ga", 0.8333, 1.0, 0.4345], ["Ga", 0.6667, 0.1667, 0.4345], ["Ga", 0.8333, 0.5, 0.4345], ["Ga", 0.0, 0.8333, 0.4345], ["Ga", 1.0, 0.3333, 0.4345], ["N", 0.0, 0.5, 0.4208], ["N", 0.1667, 0.8333, 0.4208], ["N", 0.0, 0.0, 0.4208], ["N", 0.1667, 0.3333, 0.4208], ["N", 0.3333, 0.6667, 0.4208], ["N", 0.3333, 0.1667, 0.4208], ["N", 0.5, 0.5, 0.4208], ["N", 0.6667, 0.8333, 0.4208], ["N", 0.5, 0.0, 0.4208], ["N", 0.6667, 0.3333, 0.4208], ["N", 0.8333, 0.6667, 0.4208], ["N", 0.8333, 0.1667, 0.4208], ["Ga", 0.0, 0.5, 0.3788], ["Ga", 0.1667, 0.8333, 0.3788], ["Ga", 0.0, 0.0, 0.3788], ["Ga", 0.1667, 0.3333, 0.3788], ["Ga", 0.3333, 0.6667, 0.3788], ["Ga", 0.3333, 0.1667, 0.3788], ["Ga", 0.5, 0.5, 0.3788], ["Ga", 0.6667, 0.8333, 0.3788], ["Ga", 0.5, 0.0, 0.3788], ["Ga", 0.6667, 0.3333, 0.3788], ["Ga", 0.8333, 0.6667, 0.3788], ["Ga", 0.8333, 0.1667, 0.3788], ["N", 0.1667, 0.6667, 0.3651], ["N", 0.3333, 1.0, 0.3651], ["N", 0.1667, 0.1667, 0.3651], ["N", 0.3333, 0.5, 0.3651], ["N", 0.5, 0.8333, 0.3651], ["N", 0.5, 0.3333, 0.3651], ["N", 0.6667, 0.6667, 0.3651], ["N", 0.8333, 1.0, 0.3651], ["N", 0.6667, 0.1667, 0.3651], ["N", 0.8333, 0.5, 0.3651], ["N", 0.0, 0.8333, 0.3651], ["N", 1.0, 0.3333, 0.3651], ["H", 0.3333, 1.0, 0.3432], ["H", 0.1667, 0.1667, 0.3432], ["H", 0.3333, 0.5, 0.3432], ["H", 0.5, 0.8333, 0.3432], ["H", 0.6667, 0.6667, 0.3432], ["H", 0.6667, 0.1667, 0.3432], ["H", 0.8333, 0.5, 0.3432], ["H", 0.0, 0.8333, 0.3432], ["H", 1.0, 0.3333, 0.3432], ["Ga", 0.9982, 0.4964, 0.0023], ["Ga", 0.162, 0.8294, 0.9961], ["Ga", 0.004, 0.0052, 0.0011], ["Ga", 0.1677, 0.3343, 0.0004], ["Ga", 0.3327, 0.6677, 0.0006], ["Ga", 0.3352, 0.1685, 0.0007], ["Ga", 0.4993, 0.4979, 0.9993], ["Ga", 0.6629, 0.8294, 0.0033], ["Ga", 0.4985, 0.9997, 0.0004], ["Ga", 0.6643, 0.3321, 0.0001], ["Ga", 0.8303, 0.6626, 0.0003], ["Ga", 0.8294, 0.1597, 0.9979], ["N", 0.1643, 0.6684, 0.0137], ["N", 0.3278, 0.9946, 0.0122], ["N", 0.1711, 0.1705, 0.0147], ["N", 0.3357, 0.5016, 0.0139], ["N", 0.4969, 0.8345, 0.0149], ["N", 0.5007, 0.3338, 0.0146], ["N", 0.6658, 0.6636, 0.014], ["N", 0.8323, 0.9979, 0.0139], ["N", 0.6676, 0.166, 0.0131], ["N", 0.8304, 0.4966, 0.0144], ["N", 0.9988, 0.8329, 0.0121], ["N", 0.995, 0.3255, 0.0132], ["Ga", 0.1669, 0.6681, 0.0554], ["Ga", 0.3319, 0.9985, 0.0549], ["Ga", 0.168, 0.1678, 0.056], ["Ga", 0.3342, 0.5003, 0.0555], ["Ga", 0.4989, 0.8335, 0.0562], ["Ga", 0.5003, 0.3337, 0.0559], ["Ga", 0.6664, 0.6654, 0.0559], ["Ga", 0.8337, 0.0007, 0.0558], ["Ga", 0.6675, 0.1669, 0.0553], ["Ga", 0.8325, 0.4992, 0.0559], ["Ga", 0.0006, 0.8332, 0.0549], ["Ga", 0.9991, 0.3315, 0.0554], ["N", 0.0, 0.5, 0.0694], ["N", 0.1667, 0.8333, 0.0694], ["N", 0.0, 0.0, 0.0694], ["N", 0.1667, 0.3333, 0.0694], ["N", 0.3333, 0.6667, 0.0694], ["N", 0.3333, 0.1667, 0.0694], ["N", 0.5, 0.5, 0.0694], ["N", 0.6667, 0.8333, 0.0694], ["N", 0.5, 0.0, 0.0694], ["N", 0.6667, 0.3333, 0.0694], ["N", 0.8333, 0.6667, 0.0694], ["N", 0.8333, 0.1667, 0.0694], ["Ga", 0.0, 0.5, 0.1114], ["Ga", 0.1667, 0.8333, 0.1114], ["Ga", 0.0, 0.0, 0.1114], ["Ga", 0.1667, 0.3333, 0.1114], ["Ga", 0.3333, 0.6667, 0.1114], ["Ga", 0.3333, 0.1667, 0.1114], ["Ga", 0.5, 0.5, 0.1114], ["Ga", 0.6667, 0.8333, 0.1114], ["Ga", 0.5, 0.0, 0.1114], ["Ga", 0.6667, 0.3333, 0.1114], ["Ga", 0.8333, 0.6667, 0.1114], ["Ga", 0.8333, 0.1667, 0.1114], ["N", 0.1667, 0.6667, 0.1251], ["N", 0.3333, 1.0, 0.1251], ["N", 0.1667, 0.1667, 0.1251], ["N", 0.3333, 0.5, 0.1251], ["N", 0.5, 0.8333, 0.1251], ["N", 0.5, 0.3333, 0.1251], ["N", 0.6667, 0.6667, 0.1251], ["N", 0.8333, 1.0, 0.1251], ["N", 0.6667, 0.1667, 0.1251], ["N", 0.8333, 0.5, 0.1251], ["N", 0.0, 0.8333, 0.1251], ["N", 1.0, 0.3333, 0.1251], ["Ga", 0.1667, 0.6667, 0.1671], ["Ga", 0.3333, 1.0, 0.1671], ["Ga", 0.1667, 0.1667, 0.1671], ["Ga", 0.3333, 0.5, 0.1671], ["Ga", 0.5, 0.8333, 0.1671], ["Ga", 0.5, 0.3333, 0.1671], ["Ga", 0.6667, 0.6667, 0.1671], ["Ga", 0.8333, 1.0, 0.1671], ["Ga", 0.6667, 0.1667, 0.1671], ["Ga", 0.8333, 0.5, 0.1671], ["Ga", 0.0, 0.8333, 0.1671], ["Ga", 1.0, 0.3333, 0.1671], ["N", 0.0, 0.5, 0.1808], ["N", 0.1667, 0.8333, 0.1808], ["N", 0.0, 0.0, 0.1808], ["N", 0.1667, 0.3333, 0.1808], ["N", 0.3333, 0.6667, 0.1808], ["N", 0.3333, 0.1667, 0.1808], ["N", 0.5, 0.5, 0.1808], ["N", 0.6667, 0.8333, 0.1808], ["N", 0.5, 0.0, 0.1808], ["N", 0.6667, 0.3333, 0.1808], ["N", 0.8333, 0.6667, 0.1808], ["N", 0.8333, 0.1667, 0.1808], ["Ga", 0.0, 0.5, 0.2227], ["Ga", 0.1667, 0.8333, 0.2227], ["Ga", 0.0, 0.0, 0.2227], ["Ga", 0.1667, 0.3333, 0.2227], ["Ga", 0.3333, 0.6667, 0.2227], ["Ga", 0.3333, 0.1667, 0.2227], ["Ga", 0.5, 0.5, 0.2227], ["Ga", 0.6667, 0.8333, 0.2227], ["Ga", 0.5, 0.0, 0.2227], ["Ga", 0.6667, 0.3333, 0.2227], ["Ga", 0.8333, 0.6667, 0.2227], ["Ga", 0.8333, 0.1667, 0.2227], ["N", 0.1667, 0.6667, 0.2365], ["N", 0.3333, 1.0, 0.2365], ["N", 0.1667, 0.1667, 0.2365], ["N", 0.3333, 0.5, 0.2365], ["N", 0.5, 0.8333, 0.2365], ["N", 0.5, 0.3333, 0.2365], ["N", 0.6667, 0.6667, 0.2365], ["N", 0.8333, 1.0, 0.2365], ["N", 0.6667, 0.1667, 0.2365], ["N", 0.8333, 0.5, 0.2365], ["N", 0.0, 0.8333, 0.2365], ["N", 1.0, 0.3333, 0.2365], ["H", 0.3333, 1.0, 0.2583], ["H", 0.1667, 0.1667, 0.2583], ["H", 0.3333, 0.5, 0.2583], ["H", 0.5, 0.8333, 0.2583], ["H", 0.6667, 0.6667, 0.2583], ["H", 0.6667, 0.1667, 0.2583], ["H", 0.8333, 0.5, 0.2583], ["H", 0.0, 0.8333, 0.2583], ["H", 1.0, 0.3333, 0.2583], ["Ti", 0.8275, 0.3438, 0.6634], ["O", 0.0186, 0.7349, 0.7798], ["O", 0.52, 0.0228, 0.9598], ["O", 0.677, 0.6107, 0.8345], ["Ti", 0.4794, 0.1737, 0.6647], ["O", 0.9997, 0.4642, 0.8633], ["O", 0.4959, 0.4349, 0.7934], ["O", 0.6416, 0.319, 0.9601], ["O", 0.8801, 0.2122, 0.8187], ["O", 0.0801, 0.5562, 0.9152], ["O", 0.3267, 0.0703, 0.9143], ["Pr", 0.841, 0.8603, 0.6772], ["O", 0.504, 0.7731, 0.7641], ["O", 0.0114, 0.2258, 0.9123], ["Ti", 0.4996, 0.1658, 0.9403], ["O", 0.0287, 0.9729, 0.9132], ["Pr", 0.9274, 0.7941, 0.8209], ["O", 0.4502, 0.8401, 0.6877], ["Ti", 0.0238, 0.1884, 0.6568], ["O", 0.51, 0.3331, 0.9127], ["O", 0.4749, 0.9909, 0.6422], ["O", 0.0994, 0.5598, 0.7389], ["O", 0.3005, 0.1923, 0.8671], ["Pr", 0.899, 0.1917, 0.7315], ["O", 0.2763, 0.6859, 0.8661], ["Ti", 0.5224, 0.6237, 0.7794], ["O", 0.5031, 0.3389, 0.6831], ["O", 0.186, 0.3397, 0.6398], ["O", 0.8137, 0.8214, 0.8658], ["O", 0.3575, 0.1742, 0.9617], ["Ti", 0.3468, 0.4999, 0.6558], ["O", 0.5198, 0.5826, 0.7355], ["Ti", 0.087, 0.6368, 0.8795], ["O", 0.8622, 0.186, 0.6427], ["Ti", 0.4702, 0.1901, 0.8781], ["Ti", 0.981, 0.5535, 0.7685], ["O", 0.1791, 0.3632, 0.9615], ["O", 0.0009, 0.0294, 0.6399], ["O", 0.4266, 0.0301, 0.7606], ["Ti", 0.9083, 0.0865, 0.7985], ["O", 0.1816, 0.835, 0.6401], ["O", 0.3353, 0.2703, 0.7412], ["O", 0.3143, 0.5037, 0.7723], ["Ti", 0.9344, 0.0756, 0.9347], ["O", 0.3181, 0.6667, 0.9617], ["O", 0.6712, 0.6232, 0.6914], ["Ti", 0.2039, 0.1502, 0.8325], ["O", 0.2328, 0.3308, 0.8194], ["O", 0.1617, 0.9661, 0.7391], ["O", 0.0649, 0.2226, 0.7715], ["Ti", 0.316, 0.0969, 0.7579], ["O", 0.0407, 0.4987, 0.7979], ["Pr", 0.8606, 0.3102, 0.8978], ["O", 0.624, 0.8152, 0.9647], ["O", 0.5765, 0.317, 0.8517], ["Ti", 0.6425, 0.4863, 0.9353], ["O", 0.7963, 0.4821, 0.805], ["Ti", 0.9967, 0.5643, 0.7061], ["Ti", 0.6153, 0.9748, 0.671], ["Ti", 0.6235, 0.4407, 0.8193], ["O", 0.9605, 0.9434, 0.7799], ["O", 0.8228, 0.6261, 0.9609], ["O", 0.8041, 0.1121, 0.9569], ["O", 0.5604, 0.8527, 0.8604], ["Ti", 0.1557, 0.9066, 0.9192], ["O", 0.1844, 0.9697, 0.8272], ["Ti", 0.72, 0.6242, 0.7349], ["O", 0.7387, 0.9867, 0.6972], ["O", 0.7156, 0.6731, 0.7719], ["O", 0.6695, 0.8787, 0.6435], ["O", 0.6633, 0.3442, 0.6405], ["Ti", 0.4243, 0.8569, 0.8819], ["O", 0.9544, 0.4561, 0.6379], ["Ti", 0.465, 0.4059, 0.7178], ["O", 0.8229, 0.4983, 0.6816], ["Ti", 0.9914, 0.8485, 0.7532], ["O", 0.773, 0.9315, 0.9171], ["O", 0.2776, 0.1595, 0.792], ["O", 0.329, 0.641, 0.6411], ["O", 0.1577, 0.7026, 0.6912], ["O", 0.0615, 0.716, 0.8454], ["O", 0.8589, 0.8226, 0.725], ["Pr", 0.5438, 0.9616, 0.795], ["O", 0.0336, 0.0644, 0.9637], ["Pr", 0.2282, 0.5467, 0.8245], ["O", 0.4281, 0.0104, 0.8592], ["O", 0.5966, 0.1614, 0.9044], ["Pr", 0.352, 0.6679, 0.7269], ["O", 0.0201, 0.1462, 0.6922], ["O", 0.483, 0.8497, 0.9163], ["O", 0.0053, 0.4993, 0.9632], ["Ti", 0.247, 0.8645, 0.8416], ["O", 0.3452, 0.4856, 0.6936], ["O", 0.3693, 0.1746, 0.6374], ["Ti", 0.2974, 0.8598, 0.6691], ["O", 0.6295, 0.2033, 0.8023], ["O", 0.6926, 0.6401, 0.9121], ["Pr", 0.2724, 0.2798, 0.9237], ["Ti", 0.6441, 0.771, 0.8412], ["O", 0.9527, 0.3769, 0.6945], ["O", 0.4863, 0.668, 0.8165], ["Ti", 0.2547, 0.3178, 0.7803], ["Ti", 0.8419, 0.8041, 0.902], ["O", 0.2905, 0.4872, 0.913], ["O", 0.5174, 0.4873, 0.96], ["O", 0.8494, 0.3547, 0.7605], ["O", 0.7964, 0.6618, 0.6405], ["O", 0.9794, 0.7269, 0.9048], ["Ti", 0.6282, 0.9379, 0.9417], ["O", 0.5036, 0.507, 0.6398], ["O", 0.2277, 0.8415, 0.8898], ["O", 0.7793, 0.0651, 0.7709], ["O", 0.8081, 0.4656, 0.9188], ["O", 0.3443, 0.0251, 0.6858], ["Ti", 0.808, 0.3137, 0.7994], ["Ti", 0.2022, 0.52, 0.9408], ["O", 0.6564, 0.1681, 0.6774], ["O", 0.0197, 0.0688, 0.8312], ["O", 0.1289, 0.8136, 0.9547], ["O", 0.3126, 0.8068, 0.813], ["Ti", 0.9532, 0.6013, 0.9394], ["Ti", 0.6763, 0.5126, 0.6636], ["O", 0.7468, 0.8993, 0.8156], ["O", 0.6251, 0.4304, 0.7327], ["O", 0.9044, 0.6218, 0.7325]]}, "structure_after_r2scan": {"lattice_angstrom": [[9.567, 5.524, 0.0], [-9.567, 5.524, 0.0], [0.0, 0.0, 46.64]], "sites_fractional": [["Ga", 0.9976, 0.4996, 0.6011], ["Ga", 0.1686, 0.8351, 0.6019], ["Ga", 0.001, 0.0025, 0.6006], ["Ga", 0.1703, 0.3363, 0.5987], ["Ga", 0.3321, 0.6675, 0.6019], ["Ga", 0.3368, 0.1686, 0.6], ["Ga", 0.5048, 0.5042, 0.5998], ["Ga", 0.6651, 0.8405, 0.6044], ["Ga", 0.4948, 0.9999, 0.6029], ["Ga", 0.6673, 0.3374, 0.6009], ["Ga", 0.8317, 0.6695, 0.6018], ["Ga", 0.8367, 0.1701, 0.6024], ["N", 0.1654, 0.6658, 0.5882], ["N", 0.333, 0.0002, 0.5869], ["N", 0.1687, 0.168, 0.5873], ["N", 0.3362, 0.5031, 0.5872], ["N", 0.4984, 0.8352, 0.5889], ["N", 0.5027, 0.3376, 0.5866], ["N", 0.6677, 0.6759, 0.5881], ["N", 0.8327, 0.0023, 0.5883], ["N", 0.6673, 0.1674, 0.5894], ["N", 0.8328, 0.5043, 0.5873], ["N", 0.0006, 0.8351, 0.5887], ["N", 0.0018, 0.3339, 0.5872], ["Ga", 0.1666, 0.6665, 0.5462], ["Ga", 0.3336, 0.9996, 0.5457], ["Ga", 0.1671, 0.1665, 0.5455], ["Ga", 0.3341, 0.501, 0.5455], ["Ga", 0.5003, 0.8338, 0.5467], ["Ga", 0.5006, 0.334, 0.5454], ["Ga", 0.6673, 0.6689, 0.5463], ["Ga", 0.8324, 0.9999, 0.5464], ["Ga", 0.6665, 0.1663, 0.5467], ["Ga", 0.8332, 0.5008, 0.5458], ["Ga", 0.0002, 0.8332, 0.5463], ["Ga", 0.9996, 0.3332, 0.5456], ["N", 0.0, 0.5, 0.5322], ["N", 0.1667, 0.8333, 0.5322], ["N", 0.0, 0.0, 0.5322], ["N", 0.1667, 0.3333, 0.5322], ["N", 0.3333, 0.6667, 0.5322], ["N", 0.3333, 0.1667, 0.5322], ["N", 0.5, 0.5, 0.5322], ["N", 0.6667, 0.8333, 0.5322], ["N", 0.5, 0.0, 0.5322], ["N", 0.6667, 0.3333, 0.5322], ["N", 0.8333, 0.6667, 0.5322], ["N", 0.8333, 0.1667, 0.5322], ["Ga", 0.0, 0.5, 0.4902], ["Ga", 0.1667, 0.8333, 0.4902], ["Ga", 0.0, 0.0, 0.4902], ["Ga", 0.1667, 0.3333, 0.4902], ["Ga", 0.3333, 0.6667, 0.4902], ["Ga", 0.3333, 0.1667, 0.4902], ["Ga", 0.5, 0.5, 0.4902], ["Ga", 0.6667, 0.8333, 0.4902], ["Ga", 0.5, 0.0, 0.4902], ["Ga", 0.6667, 0.3333, 0.4902], ["Ga", 0.8333, 0.6667, 0.4902], ["Ga", 0.8333, 0.1667, 0.4902], ["N", 0.1667, 0.6667, 0.4765], ["N", 0.3333, 1.0, 0.4765], ["N", 0.1667, 0.1667, 0.4765], ["N", 0.3333, 0.5, 0.4765], ["N", 0.5, 0.8333, 0.4765], ["N", 0.5, 0.3333, 0.4765], ["N", 0.6667, 0.6667, 0.4765], ["N", 0.8333, 1.0, 0.4765], ["N", 0.6667, 0.1667, 0.4765], ["N", 0.8333, 0.5, 0.4765], ["N", 0.0, 0.8333, 0.4765], ["N", 1.0, 0.3333, 0.4765], ["Ga", 0.1667, 0.6667, 0.4345], ["Ga", 0.3333, 1.0, 0.4345], ["Ga", 0.1667, 0.1667, 0.4345], ["Ga", 0.3333, 0.5, 0.4345], ["Ga", 0.5, 0.8333, 0.4345], ["Ga", 0.5, 0.3333, 0.4345], ["Ga", 0.6667, 0.6667, 0.4345], ["Ga", 0.8333, 1.0, 0.4345], ["Ga", 0.6667, 0.1667, 0.4345], ["Ga", 0.8333, 0.5, 0.4345], ["Ga", 0.0, 0.8333, 0.4345], ["Ga", 1.0, 0.3333, 0.4345], ["N", 0.0, 0.5, 0.4208], ["N", 0.1667, 0.8333, 0.4208], ["N", 0.0, 0.0, 0.4208], ["N", 0.1667, 0.3333, 0.4208], ["N", 0.3333, 0.6667, 0.4208], ["N", 0.3333, 0.1667, 0.4208], ["N", 0.5, 0.5, 0.4208], ["N", 0.6667, 0.8333, 0.4208], ["N", 0.5, 0.0, 0.4208], ["N", 0.6667, 0.3333, 0.4208], ["N", 0.8333, 0.6667, 0.4208], ["N", 0.8333, 0.1667, 0.4208], ["Ga", 0.0, 0.5, 0.3788], ["Ga", 0.1667, 0.8333, 0.3788], ["Ga", 0.0, 0.0, 0.3788], ["Ga", 0.1667, 0.3333, 0.3788], ["Ga", 0.3333, 0.6667, 0.3788], ["Ga", 0.3333, 0.1667, 0.3788], ["Ga", 0.5, 0.5, 0.3788], ["Ga", 0.6667, 0.8333, 0.3788], ["Ga", 0.5, 0.0, 0.3788], ["Ga", 0.6667, 0.3333, 0.3788], ["Ga", 0.8333, 0.6667, 0.3788], ["Ga", 0.8333, 0.1667, 0.3788], ["N", 0.1667, 0.6667, 0.3651], ["N", 0.3333, 1.0, 0.3651], ["N", 0.1667, 0.1667, 0.3651], ["N", 0.3333, 0.5, 0.3651], ["N", 0.5, 0.8333, 0.3651], ["N", 0.5, 0.3333, 0.3651], ["N", 0.6667, 0.6667, 0.3651], ["N", 0.8333, 1.0, 0.3651], ["N", 0.6667, 0.1667, 0.3651], ["N", 0.8333, 0.5, 0.3651], ["N", 0.0, 0.8333, 0.3651], ["N", 1.0, 0.3333, 0.3651], ["H", 0.3333, 1.0, 0.3432], ["H", 0.1667, 0.1667, 0.3432], ["H", 0.3333, 0.5, 0.3432], ["H", 0.5, 0.8333, 0.3432], ["H", 0.6667, 0.6667, 0.3432], ["H", 0.6667, 0.1667, 0.3432], ["H", 0.8333, 0.5, 0.3432], ["H", 0.0, 0.8333, 0.3432], ["H", 1.0, 0.3333, 0.3432], ["Ga", 0.9989, 0.496, 0.0017], ["Ga", 0.1636, 0.8304, 0.9977], ["Ga", 0.0038, 0.0039, 0.0015], ["Ga", 0.1682, 0.333, 1.0], ["Ga", 0.332, 0.6661, 0.9999], ["Ga", 0.3354, 0.1675, 0.0002], ["Ga", 0.4997, 0.4972, 0.999], ["Ga", 0.6626, 0.828, 0.0035], ["Ga", 0.4984, 0.9988, 0.0001], ["Ga", 0.6638, 0.3304, 0.9995], ["Ga", 0.8311, 0.6602, 0.9998], ["Ga", 0.83, 0.1587, 0.9982], ["N", 0.1647, 0.6671, 0.0138], ["N", 0.3303, 0.996, 0.0128], ["N", 0.1718, 0.1696, 0.0147], ["N", 0.3359, 0.5009, 0.0136], ["N", 0.496, 0.8333, 0.0147], ["N", 0.5009, 0.3329, 0.0143], ["N", 0.6667, 0.6622, 0.0139], ["N", 0.8322, 0.9967, 0.0142], ["N", 0.6676, 0.165, 0.0129], ["N", 0.8306, 0.4945, 0.0142], ["N", 0.9978, 0.8312, 0.0125], ["N", 0.9963, 0.3254, 0.0131], ["Ga", 0.1669, 0.6676, 0.0554], ["Ga", 0.3325, 0.9991, 0.0551], ["Ga", 0.1683, 0.168, 0.0559], ["Ga", 0.3342, 0.5003, 0.0553], ["Ga", 0.4984, 0.8334, 0.0561], ["Ga", 0.5002, 0.3336, 0.0556], ["Ga", 0.6665, 0.6651, 0.0557], ["Ga", 0.8336, 0.0005, 0.0559], ["Ga", 0.6674, 0.1669, 0.0551], ["Ga", 0.8325, 0.4989, 0.0557], ["Ga", 0.9999, 0.8327, 0.055], ["Ga", 0.9993, 0.3315, 0.0552], ["N", 0.0, 0.5, 0.0694], ["N", 0.1667, 0.8333, 0.0694], ["N", 0.0, 0.0, 0.0694], ["N", 0.1667, 0.3333, 0.0694], ["N", 0.3333, 0.6667, 0.0694], ["N", 0.3333, 0.1667, 0.0694], ["N", 0.5, 0.5, 0.0694], ["N", 0.6667, 0.8333, 0.0694], ["N", 0.5, 0.0, 0.0694], ["N", 0.6667, 0.3333, 0.0694], ["N", 0.8333, 0.6667, 0.0694], ["N", 0.8333, 0.1667, 0.0694], ["Ga", 0.0, 0.5, 0.1114], ["Ga", 0.1667, 0.8333, 0.1114], ["Ga", 0.0, 0.0, 0.1114], ["Ga", 0.1667, 0.3333, 0.1114], ["Ga", 0.3333, 0.6667, 0.1114], ["Ga", 0.3333, 0.1667, 0.1114], ["Ga", 0.5, 0.5, 0.1114], ["Ga", 0.6667, 0.8333, 0.1114], ["Ga", 0.5, 0.0, 0.1114], ["Ga", 0.6667, 0.3333, 0.1114], ["Ga", 0.8333, 0.6667, 0.1114], ["Ga", 0.8333, 0.1667, 0.1114], ["N", 0.1667, 0.6667, 0.1251], ["N", 0.3333, 1.0, 0.1251], ["N", 0.1667, 0.1667, 0.1251], ["N", 0.3333, 0.5, 0.1251], ["N", 0.5, 0.8333, 0.1251], ["N", 0.5, 0.3333, 0.1251], ["N", 0.6667, 0.6667, 0.1251], ["N", 0.8333, 1.0, 0.1251], ["N", 0.6667, 0.1667, 0.1251], ["N", 0.8333, 0.5, 0.1251], ["N", 0.0, 0.8333, 0.1251], ["N", 1.0, 0.3333, 0.1251], ["Ga", 0.1667, 0.6667, 0.1671], ["Ga", 0.3333, 1.0, 0.1671], ["Ga", 0.1667, 0.1667, 0.1671], ["Ga", 0.3333, 0.5, 0.1671], ["Ga", 0.5, 0.8333, 0.1671], ["Ga", 0.5, 0.3333, 0.1671], ["Ga", 0.6667, 0.6667, 0.1671], ["Ga", 0.8333, 1.0, 0.1671], ["Ga", 0.6667, 0.1667, 0.1671], ["Ga", 0.8333, 0.5, 0.1671], ["Ga", 0.0, 0.8333, 0.1671], ["Ga", 1.0, 0.3333, 0.1671], ["N", 0.0, 0.5, 0.1808], ["N", 0.1667, 0.8333, 0.1808], ["N", 0.0, 0.0, 0.1808], ["N", 0.1667, 0.3333, 0.1808], ["N", 0.3333, 0.6667, 0.1808], ["N", 0.3333, 0.1667, 0.1808], ["N", 0.5, 0.5, 0.1808], ["N", 0.6667, 0.8333, 0.1808], ["N", 0.5, 0.0, 0.1808], ["N", 0.6667, 0.3333, 0.1808], ["N", 0.8333, 0.6667, 0.1808], ["N", 0.8333, 0.1667, 0.1808], ["Ga", 0.0, 0.5, 0.2227], ["Ga", 0.1667, 0.8333, 0.2227], ["Ga", 0.0, 0.0, 0.2227], ["Ga", 0.1667, 0.3333, 0.2227], ["Ga", 0.3333, 0.6667, 0.2227], ["Ga", 0.3333, 0.1667, 0.2227], ["Ga", 0.5, 0.5, 0.2227], ["Ga", 0.6667, 0.8333, 0.2227], ["Ga", 0.5, 0.0, 0.2227], ["Ga", 0.6667, 0.3333, 0.2227], ["Ga", 0.8333, 0.6667, 0.2227], ["Ga", 0.8333, 0.1667, 0.2227], ["N", 0.1667, 0.6667, 0.2365], ["N", 0.3333, 1.0, 0.2365], ["N", 0.1667, 0.1667, 0.2365], ["N", 0.3333, 0.5, 0.2365], ["N", 0.5, 0.8333, 0.2365], ["N", 0.5, 0.3333, 0.2365], ["N", 0.6667, 0.6667, 0.2365], ["N", 0.8333, 1.0, 0.2365], ["N", 0.6667, 0.1667, 0.2365], ["N", 0.8333, 0.5, 0.2365], ["N", 0.0, 0.8333, 0.2365], ["N", 1.0, 0.3333, 0.2365], ["H", 0.3333, 1.0, 0.2583], ["H", 0.1667, 0.1667, 0.2583], ["H", 0.3333, 0.5, 0.2583], ["H", 0.5, 0.8333, 0.2583], ["H", 0.6667, 0.6667, 0.2583], ["H", 0.6667, 0.1667, 0.2583], ["H", 0.8333, 0.5, 0.2583], ["H", 0.0, 0.8333, 0.2583], ["H", 1.0, 0.3333, 0.2583], ["Ti", 0.8289, 0.3451, 0.664], ["O", 0.0015, 0.7304, 0.782], ["O", 0.5188, 0.0204, 0.9595], ["O", 0.6938, 0.626, 0.8318], ["Ti", 0.48, 0.1737, 0.6649], ["O", 0.0442, 0.486, 0.8606], ["O", 0.5002, 0.446, 0.7932], ["O", 0.6367, 0.3146, 0.9596], ["O", 0.9088, 0.2318, 0.8205], ["O", 0.0715, 0.5415, 0.9135], ["O", 0.325, 0.0736, 0.9132], ["Pr", 0.8389, 0.8628, 0.6765], ["O", 0.5096, 0.7782, 0.7616], ["O", 0.0107, 0.2274, 0.9119], ["Ti", 0.4969, 0.1609, 0.9393], ["O", 0.0334, 0.975, 0.9138], ["Pr", 0.9384, 0.8198, 0.8223], ["O", 0.4511, 0.8397, 0.6883], ["Ti", 0.0258, 0.1867, 0.6568], ["O", 0.5091, 0.3318, 0.9118], ["O", 0.4773, 0.9926, 0.6426], ["O", 0.0954, 0.5605, 0.74], ["O", 0.2995, 0.2004, 0.8674], ["Pr", 0.8923, 0.1925, 0.7306], ["O", 0.2943, 0.7207, 0.8615], ["Ti", 0.528, 0.6317, 0.7783], ["O", 0.5065, 0.3398, 0.6833], ["O", 0.1873, 0.3396, 0.6399], ["O", 0.8148, 0.8266, 0.8665], ["O", 0.354, 0.1688, 0.9612], ["Ti", 0.3478, 0.5003, 0.6557], ["O", 0.5198, 0.5836, 0.735], ["Ti", 0.1143, 0.6553, 0.8798], ["O", 0.865, 0.1861, 0.643], ["Ti", 0.4718, 0.2, 0.8774], ["Ti", 0.9601, 0.5451, 0.7703], ["O", 0.1792, 0.357, 0.9609], ["O", 0.0007, 0.0254, 0.6403], ["O", 0.4438, 0.0497, 0.7622], ["Ti", 0.9245, 0.1015, 0.7992], ["O", 0.1846, 0.8346, 0.6405], ["O", 0.338, 0.274, 0.7412], ["O", 0.3165, 0.5112, 0.7721], ["Ti", 0.9358, 0.0769, 0.9351], ["O", 0.3141, 0.66, 0.9611], ["O", 0.6722, 0.627, 0.691], ["Ti", 0.2138, 0.1603, 0.8319], ["O", 0.2361, 0.3369, 0.8187], ["O", 0.1688, 0.9579, 0.7421], ["O", 0.0695, 0.2296, 0.7703], ["Ti", 0.3232, 0.1024, 0.7582], ["O", 0.0406, 0.4992, 0.7967], ["Pr", 0.8846, 0.3225, 0.8915], ["O", 0.62, 0.8098, 0.9652], ["O", 0.5741, 0.3276, 0.8505], ["Ti", 0.6415, 0.483, 0.9353], ["O", 0.7869, 0.4605, 0.8009], ["Ti", 0.9998, 0.5658, 0.708], ["Ti", 0.6153, 0.9747, 0.6714], ["Ti", 0.6323, 0.4529, 0.8179], ["O", 0.9645, 0.9545, 0.7793], ["O", 0.8228, 0.6157, 0.9608], ["O", 0.804, 0.1074, 0.9579], ["O", 0.5701, 0.8751, 0.8585], ["Ti", 0.1608, 0.9045, 0.9221], ["O", 0.1917, 0.9795, 0.825], ["Ti", 0.7214, 0.6324, 0.7336], ["O", 0.7377, 0.9882, 0.6981], ["O", 0.7179, 0.6843, 0.7707], ["O", 0.6703, 0.8786, 0.644], ["O", 0.6644, 0.3452, 0.6407], ["Ti", 0.4371, 0.8818, 0.8823], ["O", 0.9565, 0.4577, 0.6386], ["Ti", 0.4695, 0.4078, 0.7177], ["O", 0.8203, 0.4964, 0.6824], ["Ti", 0.9916, 0.8486, 0.7542], ["O", 0.7784, 0.9273, 0.9188], ["O", 0.2877, 0.1717, 0.7918], ["O", 0.3302, 0.6419, 0.6414], ["O", 0.1635, 0.704, 0.6925], ["O", 0.0702, 0.7397, 0.8497], ["O", 0.8664, 0.8273, 0.7243], ["Pr", 0.5441, 0.9502, 0.7947], ["O", 0.0321, 0.0627, 0.9643], ["Pr", 0.2307, 0.5503, 0.8232], ["O", 0.413, 0.0122, 0.8582], ["O", 0.5849, 0.1492, 0.9022], ["Pr", 0.3438, 0.6618, 0.7266], ["O", 0.0174, 0.1444, 0.6923], ["O", 0.5017, 0.8503, 0.9145], ["O", 0.0064, 0.4963, 0.9627], ["Ti", 0.2536, 0.8677, 0.837], ["O", 0.3433, 0.4867, 0.6935], ["O", 0.3673, 0.174, 0.638], ["Ti", 0.2989, 0.8592, 0.6698], ["O", 0.637, 0.1817, 0.8091], ["O", 0.704, 0.6418, 0.9129], ["Pr", 0.268, 0.2695, 0.9227], ["Ti", 0.6517, 0.7862, 0.841], ["O", 0.9516, 0.3768, 0.6954], ["O", 0.4961, 0.6857, 0.8155], ["Ti", 0.259, 0.3246, 0.7792], ["Ti", 0.8494, 0.8079, 0.9026], ["O", 0.2921, 0.4845, 0.9124], ["O", 0.5188, 0.4867, 0.9598], ["O", 0.8456, 0.3517, 0.7577], ["O", 0.8008, 0.6661, 0.6409], ["O", 0.9899, 0.7298, 0.9068], ["Ti", 0.6308, 0.9356, 0.9422], ["O", 0.5047, 0.5068, 0.6399], ["O", 0.2488, 0.8271, 0.9002], ["O", 0.7858, 0.0987, 0.7751], ["O", 0.8038, 0.4531, 0.9171], ["O", 0.3475, 0.0259, 0.6864], ["Ti", 0.8043, 0.286, 0.7969], ["Ti", 0.2006, 0.5124, 0.9399], ["O", 0.6577, 0.169, 0.6777], ["O", 0.027, 0.0761, 0.8318], ["O", 0.1386, 0.8263, 0.9575], ["O", 0.304, 0.8025, 0.8077], ["Ti", 0.9453, 0.5858, 0.9375], ["Ti", 0.6796, 0.5139, 0.6637], ["O", 0.7589, 0.9146, 0.8159], ["O", 0.6297, 0.4367, 0.7329], ["O", 0.906, 0.627, 0.733]]}, "definitions": "The barrier for holes is the channel's valence edge less the insulator's, and that for electrons is the insulator's conduction edge less the channel's. By our own rule, the glass's valence edge passes over one filled level for every 20 anions, which in oxides usually puts it 0.2 to 0.7 eV under the highest, and with nitrogen can put it further. Its conduction edge passes over up to as many empty levels that are spread over fewer than ten atoms.", "run_times": ["r²SCAN and HSE06 on the channel's crystal in our DFT code (4 atoms): 11 s on 16 vCPUs (Intel Xeon).", "melt, quench and vibrations of the glass with PET-MAD, 6 runs (116 atoms): 2,429 to 2,901 s each on 4 vCPUs (AMD EPYC).", "r²SCAN relaxation of the glass in our DFT code, 6 runs (116 atoms): 364 to 1,298 s each on 16 vCPUs (Intel Xeon).", "levels of the glass in our DFT code, once with HSE06 and twice with dielectric-dependent PBE0, 6 runs (116 atoms): 643 to 965 s each on 16 vCPUs (Intel Xeon).", "melt and quench of the insulator on the channel with PET-MAD, 10 runs (293 atoms): 763 to 1,952 s each on 16 vCPUs (AMD EPYC, Intel Xeon).", "r²SCAN relaxation of the stack in our DFT code, 10 runs (383 atoms): 670 to 1,276 s each on 16 vCPUs (Intel Xeon)."]}